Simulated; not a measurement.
{"formula": "PbZnNiO4", "space_group": "Imma", "property": "effective masses", "method": {"name": "r²SCAN+U without spin–orbit coupling or phonons, as the bare bands' conductivity masses, averaged over each edge's carriers at 300 K", "program": "The DFT code and BoltzTraP2 26.3.1", "known_error": "We have no test on magnets, whose masses depend strongly on the functional and the U."}, "notes": ["A carrier's mass is the harmonic mean over directions.", "The distance to the next band is the least at one k-point, among the states within 0.1 eV of the edge.", "Spin–orbit coupling on its heavy atoms can change the masses markedly.", "The moments are held in their order, which a real crystal may have lost at 300 K. Another order, even of nearly the same energy, can halve or double a heavy mass.", "Values are capped at 50 mₑ. A heavier mass is only rough, and the interpolation's noise can make it far too light.", "These masses can depend strongly on the U, and with the same U two codes differed by a quarter in one of our tests. Real carriers in such a crystal may hop as small polarons, which are left out.", "The remaining notes are on the crystal's structure and ground state.", "In our tests on oxides of divalent Mn or Ni, the gap in r²SCAN with a U was mostly too narrow, by up to 1.8 eV.", "r²SCAN+U can choose the wrong magnetic order, or give one to a crystal that really has none."], "caution": "Some of these results are doubtful; see the notes after them.", "structure": {"cell": {"a": 6.086, "b": 6.424, "c": 8.646}, "sites": [["Pb", "4a", 0, 0, 0], ["Zn", "4e", 0, 0.25, 0.6363], ["Ni", "4c", 0.25, 0.25, 0.25], ["O", "8h", 0, 0.021, 0.2462], ["O", "8i", 0.2458, 0.25, 0.009]], "relaxed_in": "r²SCAN+U (U = 2.4 eV on Ni)", "starting_structure": "a calculated one from the Alexandria database"}, "values": {"electron_mass_mₑ": 0.25, "electron_masses_by_direction_mₑ": {"along c": 0.23, "along a": 0.25, "along b": 0.29}, "electron_density_of_states_mass_mₑ": 0.25, "effective_density_of_conduction_states_at_300_K_per_cm3": 3.1e+18, "distance_to_the_next_conduction_band_of_its_spin_eV": 1.96, "hole_mass_mₑ": 2.2, "hole_masses_by_direction_mₑ": {"along a": 0.76, "along b": 18, "along c": "over 50"}, "hole_density_of_states_mass_mₑ": 5.8, "effective_density_of_valence_states_at_300_K_per_cm3": 3.5e+20, "distance_to_the_next_valence_band_of_its_spin_eV": 0.21}, "ground_state": {"method": "r²SCAN+U", "program": "dft", "energy_above_hull_meV_per_atom": 13, "magnetic_order": "antiferromagnetic"}, "notes_on_the_results": {"notes": ["Holes: 0.76 mₑ along a, 18.5 along b and 370 along c, with a harmonic mean of 2.20. Their density-of-states mass, with all bands and valleys, is 5.81 mₑ. At the edge's own wavevector, the next band of its spin lies 0.42 eV lower. Among the states within 0.1 eV of the edge, that vertical distance falls to about 0.21 eV.", "The gap of these bands, 0.55 eV, is well under HSE06's, 1.51, but HSE06 can overstate the gaps of such compounds, so either may be the nearer.", "The real crystal may be a metal, without these band edges.", "The magnetic cell is twice as large as the crystal's primitive cell. That folds the bands, so the next band can be the same one, brought from another wavevector.", "The remaining notes are on the crystal's structure and ground state.", "The ground state's band edges weren't searched for again with spin–orbit coupling, so its gap with that may be too wide."]}, "run_times": {"this_property": ["r²SCAN+U single point with band energies, 7 runs (28 atoms, 108 k-points, spin-polarised): from 10 s (bands at 1 k-point) to 4.6 min (bands at 320 k-points) on 16 vCPUs, summing to 9.8 min.", "BoltzTraP2, band interpolation and Boltzmann transport (28 atoms, 10 bands, 477 irreducible k-points): 10 s on 4 vCPUs (AMD EPYC).", "Together these used 2.6 vCPU-hours."]}}